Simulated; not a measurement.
{"subject": "Diffusion of Sb along the coincidence interface of Cu(111) with N-terminated TiN(111)", "series": ["Solutes and the host's own atoms diffusing along the coincidence interface of Cu(111) with N-terminated TiN(111), in which the moving element changes", "Diffusion of Sb along interfaces of Cu (fcc), in which the liner or cap changes"], "method": "Plane-wave PAW r²SCAN, at a cutoff of 510 eV, with no spin–orbit coupling, zero-point energy, tunnelling or entropy. The periodic cell has 147 sites and one defect, 8.8 Å from its images. Its size is fixed, as are the atoms at its second interface, 14.0 Å away through the Cu and 8.9 Å on the other side. The perfect crystal's cell has 108 sites, and meshes that are about as dense. A learned potential proposed the defect's forms and the hops between them, some of several atoms at once, from 4.5 Å into the Cu, where heights are negative, to 1.0 Å beyond the interface. The guest wasn't tried on the sites of the TiN or inside that, where it may lie lower. An optimiser of ours then relaxed on r²SCAN's forces the forms that might be lowest, and the forms and saddles of the lowest routes, aiming at 0.03 eV/Å, on 6 k-points and with a Gaussian smearing of 0.25 eV. Those runs had no spin. Hops in which atoms pass from site to site in a ring round the cell were left out. Each relaxed hop was traced from end to end, in steps that move no atom by more than about 1 Å, so a short one may have no points but its ends and its top. No frequencies were calculated. Each energy is a single point on 36 k-points, with a search for lower electronic states, extrapolated from a smearing of 0.15 eV. There the program solves a few k-points and interpolates to the rest, and the search's trials take a coarser mesh. The other methods are such single points on r²SCAN's deciding structures, on 36 k-points, scaled to their own volume of Cu: PBEsol (480 eV, lengths × 0.9964) and RPBE (480 eV, lengths × 1.0269). Lengths, charges and moments are r²SCAN's. A route is a chain of hops that carries Sb on without end, at least partly along the named direction, and its migration barrier is its highest point over that defect's lowest form. A guest and its vacancy or extra atom travel together, within about half the cell's width, so routes on which they part are left out. Each activation energy counts from the lowest state in its own cell, so where the interface binds the mover it can have a higher one than the crystal and still carry more. An activation energy adds the cost of forming that defect from the lowest state of Sb in the same cell, with the host's atoms taken from or given to the perfect crystal.", "known_errors": "In random cases without a gap, a second search, twice as hard and on another potential, changed the easiest direction's value by 0.03 eV on average (2% of the mean value), and by over 0.1 eV in 4 of 32, and the other direction's by 0.02 eV on average (1% of the mean value), and by over 0.1 eV in 3 of 32. In tests, mostly of metals' grain boundaries, a new search in a cell of about twice the area changed the easiest direction's value by 0.15 eV on average (8% of the mean value), and by over 0.1 eV in 7 of 12, and the other direction's by 0.13 eV on average (6% of the mean value), and by over 0.1 eV in 3 of 11. One ordered boundary or interface at 0 K isn't a real one, which is more disordered and has many routes.", "lab_check": "This sort missed its lab check, of activation energies along wires' interfaces. Differences between liners or caps were off by 0.39 eV, or 128% of their measured size. Real liners and caps are often amorphous, and ours are crystals.", "clean_interface": {"method": "r²SCAN", "surface_cells_of_wire_and_partner": [4, 3], "angle_between_their_shortest_lattice_vectors_deg": 30.0, "wire_strain_percent": 0, "partner_principal_strains_percent": [-2.4, -2.4], "wire_thickness_A": 14.0, "partner_thickness_A": 8.9, "wire_atoms_in_a_full_layer": 12, "wire_atoms_added_at_the_interface": 0, "wires_outer_layers": [{"atoms": 12, "spacing_from_the_partners_first_layer_A": 1.69}], "pairs_across_the_interface": {"Cu-N": {"shortest_A": 1.9, "within_2.44_A": {"pairs_per_nm2": 31.6, "mean_A": 2.13}}, "Cu-Ti": {"shortest_A": 2.81, "within_3.5_A": {"pairs_per_nm2": 27.1, "mean_A": 3.06}}}, "work_of_separation_J_m2": 2.07, "work_of_parting_one_layer_within_the_wire_J_m2": 3.47, "found_by": "learned potentials' searches over translations and the number of the wire's atoms, with the lowest forms relaxed in r²SCAN. The orientation and termination were chosen, and the interface was kept sharp."}, "in_the_perfect_crystal": [{"defect": "Sb on a site", "searched": {"PET-MAD": {"starts": 5, "forms": 1}, "r²SCAN": {"forms": 1}}, "forms": [{"form": "A", "Sb": {"neighbours_A": {"Cu": [2.62, 2.62, 2.62, 2.62, 2.62, 2.62, 2.62, 2.62, 2.62, 2.62, 2.62, 2.62]}, "next_atom_beyond_those_A": 3.6, "Voronoi_volume_A3": 12.7, "from_the_nearest_Cu_site_A": 0.0, "Bader_charge_e": 0.08}, "over_the_lowest_form_eV": {"r²SCAN": 0.0}}], "lowest_form_over_the_lowest_state_of_Sb_here_eV": {"r²SCAN": 0.0, "PBEsol": 0.0, "RPBE": 0.0}}, {"defect": "Sb in place of Cu, with one Cu vacancy", "searched": {"PET-MAD": {"starts": 20, "forms": 5, "paths": 9}, "r²SCAN": {"forms": 2, "paths": 2, "further_tops_looked_at": 1}}, "forms": [{"form": "A", "Sb": {"neighbours_A": {"Cu": [2.56, 2.56, 2.56, 2.56, 2.61, 2.61, 2.68, 2.68, 2.69, 2.69, 2.72]}, "next_atom_beyond_those_A": 3.44, "Voronoi_volume_A3": 14.0, "from_the_nearest_Cu_site_A": 0.18, "Bader_charge_e": 0.09}, "emptiest_Cu_site_before_it_was_emptied": {"neighbours_A": {"Cu": [2.53, 2.53, 2.53, 2.53, 2.53, 2.53, 2.53, 2.53, 2.53, 2.53, 2.53, 2.53]}, "next_atom_beyond_those_A": 3.58, "Voronoi_volume_A3": 11.4}, "nearest_atom_to_that_site_now_A": 2.34, "Sb_to_that_A": 2.34, "over_the_lowest_form_eV": {"r²SCAN": 0.0}}, {"form": "B", "Sb": {"neighbours_A": {"Cu": [2.61, 2.62, 2.62, 2.62, 2.62, 2.62, 2.62, 2.63, 2.63, 2.63, 2.63, 2.63]}, "next_atom_beyond_those_A": 3.58, "Voronoi_volume_A3": 12.8, "from_the_nearest_Cu_site_A": 0.02, "Bader_charge_e": 0.09}, "emptiest_Cu_site_before_it_was_emptied": {"neighbours_A": {"Cu": [2.53, 2.53, 2.53, 2.53, 2.53, 2.53, 2.53, 2.53, 2.53, 2.53, 2.53, 2.53]}, "next_atom_beyond_those_A": 3.58, "Voronoi_volume_A3": 11.4}, "nearest_atom_to_that_site_now_A": 2.43, "Sb_to_that_A": 4.36, "over_the_lowest_form_eV": {"r²SCAN": 0.42}}], "lowest_form_over_the_lowest_state_of_Sb_here_eV": {"r²SCAN": 0.73, "PBEsol": 0.84, "RPBE": 0.66}, "main_hops": [{"hop": 1, "between_forms": ["A", "A"], "atoms_that_move_A": [["Sb", 2.16]], "Sb_at_the_top": {"neighbours_A": {"Cu": [2.45, 2.45, 2.45, 2.45, 2.8, 2.8, 2.8, 2.8]}, "next_atom_beyond_those_A": 3.33, "Voronoi_volume_A3": 15.6, "Bader_charge_e": 0.16}, "top_over_its_two_ends_eV": {"r²SCAN": [0.56, 0.56]}, "top_over_the_lowest_form_eV": {"r²SCAN": 0.56}}, {"hop": 2, "between_forms": ["A", "B"], "atoms_that_move_A": [["Cu", 2.42]], "Cu_at_the_top": {"neighbours_A": {"Cu": [2.33, 2.34, 2.35, 2.36]}, "next_atom_beyond_those_A": 2.7, "Voronoi_volume_A3": 14.5, "Bader_charge_e": 0.08}, "top_over_its_two_ends_eV": {"r²SCAN": [0.89, 0.48]}, "top_over_the_lowest_form_eV": {"r²SCAN": 0.89}}], "lowest_route_in_any_direction": {"hops_in_a_repeat": 7, "repeat_A": 2.53, "highest_hop": 2, "migration_barrier_eV": {"r²SCAN": 0.89, "PBEsol": 0.89, "RPBE": 0.76}}}, {"defect": "Sb as an interstitial, or on a site beside an interstitial Cu atom", "not_calculated": "The learned potential put this defect's forms, and any routes that it found, over 1 eV above another's."}], "at_the_interface": [{"defect": "Sb on a site", "searched": {"PET-MAD": {"starts": 20, "forms": 5}, "r²SCAN": {"forms": 2}}, "forms": [{"form": "A", "Sb": {"height_A": -2.92, "neighbours_A": {"Cu": [2.53, 2.59, 2.59, 2.6, 2.61, 2.61, 2.61, 2.62, 2.63, 2.63, 2.66, 2.66]}, "next_atom_beyond_those_A": 3.57, "Voronoi_volume_A3": 12.6, "from_the_nearest_Cu_site_A": 0.02, "Bader_charge_e": 0.11}, "over_the_lowest_form_eV": {"r²SCAN": 0.0}}], "lowest_form_over_the_lowest_state_of_Sb_here_eV": {"r²SCAN": 0.23, "PBEsol": 0.04, "RPBE": 0.23}}, {"defect": "Sb in place of Cu, with one Cu vacancy", "searched": {"PET-MAD": {"starts": 96, "forms": 60, "paths": 154}, "r²SCAN": {"forms": 12, "paths": 12, "further_tops_looked_at": 7}}, "forms": [{"form": "A", "Sb": {"height_A": -2.72, "neighbours_A": {"Cu": [2.56, 2.56, 2.57, 2.57, 2.6, 2.61, 2.65, 2.66, 2.72, 2.72, 2.72]}, "next_atom_beyond_those_A": 3.35, "Voronoi_volume_A3": 13.9, "from_the_nearest_Cu_site_A": 0.16, "Bader_charge_e": 0.1}, "emptiest_Cu_site_before_it_was_emptied": {"height_A": -0.81, "neighbours_A": {"N": [2.17, 2.18]}, "next_atom_beyond_those_A": 2.51, "Voronoi_volume_A3": 10.9}, "nearest_atom_to_that_site_now_A": 2.19, "Sb_to_that_A": 2.36, "over_the_lowest_form_eV": {"r²SCAN": 0.0}}, {"form": "B", "Sb": {"height_A": -2.8, "neighbours_A": {"Cu": [2.51, 2.55, 2.55, 2.58, 2.6, 2.63, 2.65, 2.66, 2.67, 2.68, 2.69]}, "next_atom_beyond_those_A": 3.42, "Voronoi_volume_A3": 13.7, "from_the_nearest_Cu_site_A": 0.14, "Bader_charge_e": 0.11}, "emptiest_Cu_site_before_it_was_emptied": {"height_A": -0.81, "neighbours_A": {"N": [2.17, 2.18]}, "next_atom_beyond_those_A": 2.51, "Voronoi_volume_A3": 10.9}, "nearest_atom_to_that_site_now_A": 2.2, "Sb_to_that_A": 2.42, "over_the_lowest_form_eV": {"r²SCAN": 0.04}}, {"form": "C", "Sb": {"height_A": -2.8, "neighbours_A": {"Cu": [2.5, 2.55, 2.56, 2.58, 2.61, 2.64, 2.64, 2.66, 2.67, 2.67, 2.69]}, "next_atom_beyond_those_A": 3.42, "Voronoi_volume_A3": 13.7, "from_the_nearest_Cu_site_A": 0.14, "Bader_charge_e": 0.1}, "emptiest_Cu_site_before_it_was_emptied": {"height_A": -0.81, "neighbours_A": {"N": [2.17, 2.18]}, "next_atom_beyond_those_A": 2.51, "Voronoi_volume_A3": 10.9}, "nearest_atom_to_that_site_now_A": 2.19, "Sb_to_that_A": 2.41, "over_the_lowest_form_eV": {"r²SCAN": 0.06}}, {"form": "D", "Sb": {"height_A": -1.03, "neighbours_A": {"N": [2.09, 2.85], "Cu": [2.49, 2.52, 2.53, 2.54, 2.65, 2.76, 2.82]}, "next_atom_beyond_those_A": 2.96, "Voronoi_volume_A3": 13.7, "from_the_nearest_Cu_site_A": 0.68, "Bader_charge_e": 0.66}, "emptiest_Cu_site_before_it_was_emptied": {"height_A": -0.81, "neighbours_A": {"N": [2.17, 2.18]}, "next_atom_beyond_those_A": 2.51, "Voronoi_volume_A3": 10.9}, "nearest_atom_to_that_site_now_A": 2.03, "Sb_to_that_A": 2.03, "over_the_lowest_form_eV": {"r²SCAN": 0.78}}, {"form": "E", "Sb": {"height_A": -1.04, "neighbours_A": {"N": [2.08], "Cu": [2.47, 2.54, 2.54, 2.54, 2.7, 2.8]}, "next_atom_beyond_those_A": 2.9, "Voronoi_volume_A3": 13.9, "from_the_nearest_Cu_site_A": 0.82, "Bader_charge_e": 0.64}, "emptiest_Cu_site_before_it_was_emptied": {"height_A": -0.81, "neighbours_A": {"N": [2.17, 2.18]}, "next_atom_beyond_those_A": 2.51, "Voronoi_volume_A3": 10.9}, "nearest_atom_to_that_site_now_A": 1.92, "Sb_to_that_A": 1.92, "over_the_lowest_form_eV": {"r²SCAN": 0.81}}, {"form": "F", "Sb": {"height_A": -0.99, "neighbours_A": {"N": [2.1, 2.8], "Cu": [2.47, 2.56, 2.6, 2.64, 2.64, 2.66, 2.71, 2.74, 2.77]}, "next_atom_beyond_those_A": 3.19, "Voronoi_volume_A3": 12.6, "from_the_nearest_Cu_site_A": 0.61, "Bader_charge_e": 0.64}, "emptiest_Cu_site_before_it_was_emptied": {"height_A": -0.81, "neighbours_A": {"N": [2.17, 2.18]}, "next_atom_beyond_those_A": 2.51, "Voronoi_volume_A3": 10.9}, "nearest_atom_to_that_site_now_A": 2.01, "Sb_to_that_A": 4.07, "over_the_lowest_form_eV": {"r²SCAN": 1.21}}, {"form": "G", "Sb": {"height_A": -0.89, "neighbours_A": {"N": [2.26, 2.27]}, "next_atom_beyond_those_A": 2.51, "Voronoi_volume_A3": 12.3, "from_the_nearest_Cu_site_A": 0.12, "Bader_charge_e": 0.79}, "emptiest_Cu_site_before_it_was_emptied": {"height_A": -0.81, "neighbours_A": {"N": [2.17, 2.18]}, "next_atom_beyond_those_A": 2.51, "Voronoi_volume_A3": 10.9}, "nearest_atom_to_that_site_now_A": 2.18, "Sb_to_that_A": 5.0, "over_the_lowest_form_eV": {"r²SCAN": 1.23}}], "lowest_form_over_the_lowest_state_of_Sb_here_eV": {"r²SCAN": 0.0, "PBEsol": 0.0, "RPBE": 0.0}, "main_hops": [{"hop": 1, "between_forms": ["F", "D"], "atoms_that_move_A": [["Cu", 2.34], ["Sb", 1.23], ["Cu", 0.85], ["Cu", 0.83], ["Cu", 0.81]], "Sb_at_the_top": {"height_A": -1.02, "neighbours_A": {"N": [2.08], "Cu": [2.49, 2.52, 2.55, 2.57, 2.68, 2.72, 2.79]}, "next_atom_beyond_those_A": 2.86, "Voronoi_volume_A3": 13.0, "Bader_charge_e": 0.64}, "top_over_its_two_ends_eV": {"r²SCAN": [0.08, 0.51]}, "top_over_the_lowest_form_eV": {"r²SCAN": 1.29}}, {"hop": 2, "between_forms": ["one that isn't listed", "G"], "atoms_that_move_A": [["Cu", 2.33]], "Cu_at_the_top": {"height_A": -0.97, "neighbours_A": {"N": [1.9]}, "next_atom_beyond_those_A": 2.29, "Voronoi_volume_A3": 13.5, "Bader_charge_e": 0.3}, "top_over_the_lowest_form_eV": {"r²SCAN": 1.35}}, {"hop": 3, "between_forms": ["E", "one that isn't listed"], "atoms_that_move_A": [["Cu", 2.24], ["Cu", 2.02], ["Sb", 0.81]], "Sb_at_the_top": {"height_A": -1.02, "neighbours_A": {"N": [2.09], "Cu": [2.49, 2.54, 2.55, 2.55, 2.65, 2.8, 2.8, 2.83]}, "next_atom_beyond_those_A": 2.91, "Voronoi_volume_A3": 12.9, "Bader_charge_e": 0.63}, "top_over_the_lowest_form_eV": {"r²SCAN": 1.36}}, {"hop": 4, "between_forms": ["D", "one that isn't listed"], "atoms_that_move_A": [["Cu", 2.34]], "Cu_at_the_top": {"height_A": -0.88, "neighbours_A": {"N": [1.93], "Cu": [2.3, 2.33, 2.35]}, "next_atom_beyond_those_A": 2.61, "Voronoi_volume_A3": 13.5, "Bader_charge_e": 0.32}, "top_over_the_lowest_form_eV": {"r²SCAN": 1.36}}, {"hop": 5, "between_forms": ["E", "G"], "atoms_that_move_A": [["Cu", 2.38]], "Cu_at_the_top": {"height_A": -0.92, "neighbours_A": {"N": [1.91]}, "next_atom_beyond_those_A": 2.3, "Voronoi_volume_A3": 13.5, "Bader_charge_e": 0.31}, "top_over_its_two_ends_eV": {"r²SCAN": [0.58, 0.17]}, "top_over_the_lowest_form_eV": {"r²SCAN": 1.39}}], "lowest_route_along_[-101]": {"highest_hop": 5, "migration_barrier_eV": {"r²SCAN": 1.39, "PBEsol": 1.28, "RPBE": 1.03}}, "lowest_route_along_[1-21]": {"highest_hop": 5, "migration_barrier_eV": {"r²SCAN": 1.39, "PBEsol": 1.28, "RPBE": 1.03}}}, {"defect": "Sb as an interstitial, or on a site beside an interstitial Cu atom", "not_calculated": "The learned potential put this defect's forms, and any routes that it found, over 1 eV above another's."}], "result": {"in the perfect crystal": {"carried_in_r²SCAN_by": "Sb in place of Cu, with one Cu vacancy", "activation_energy_eV": {"r²SCAN": 1.63, "PBEsol": 1.73, "RPBE": 1.42}}, "along [-101]": {"carried_in_r²SCAN_by": "Sb in place of Cu, with one Cu vacancy", "activation_energy_eV": {"r²SCAN": 1.39, "PBEsol": 1.28, "RPBE": 1.03}}, "along [1-21]": {"carried_in_r²SCAN_by": "Sb in place of Cu, with one Cu vacancy", "activation_energy_eV": {"r²SCAN": 1.39, "PBEsol": 1.28, "RPBE": 1.03}}, "segregation_energy_eV_negative_if_bound": {"r²SCAN": -0.08, "PBEsol": 0.05, "RPBE": -0.18}, "easiest_top_over_the_lowest_state_in_the_perfect_crystal_eV": {"r²SCAN": 1.31, "PBEsol": 1.33, "RPBE": 0.85}, "easiest_direction_less_the_perfect_crystal_eV": {"r²SCAN": -0.24, "PBEsol": -0.46, "RPBE": -0.39}, "agreement": "The methods agree on the sign. In r²SCAN, PBEsol and RPBE the activation energy is lower along the interface. They span 0.22 eV, or 48% of the largest.", "with_the_segregation_energy_counted": {"about": "That difference plus the segregation energy is the change in the activation energy of the flux of Sb, while it's dilute and in equilibrium with the perfect crystal. A strongly bound one soon fills its sites, and then gains less.", "easiest_direction_less_the_perfect_crystal_eV": {"r²SCAN": -0.31, "PBEsol": -0.41, "RPBE": -0.57}, "agreement": "The methods agree on the sign. In r²SCAN, PBEsol and RPBE that flux has a lower activation energy along the interface. They span 0.26 eV, or 46% of the largest."}, "log10_rates": {"about": "The common logarithm of (kT/h) exp(−E/kT), per second, with that activation energy as E. The prefactor is assumed, and entropies and correlation are left out, so it may be off by a few powers of ten.", "at_100_C": {"easiest direction": {"r²SCAN": -5.9, "PBEsol": -4.4, "RPBE": -1.0, "spread": 4.9}, "perfect crystal": {"r²SCAN": -9.1, "PBEsol": -10.5, "RPBE": -6.3, "spread": 4.2}}, "at_400_C": {"easiest direction": {"r²SCAN": 2.7, "PBEsol": 3.6, "RPBE": 5.4, "spread": 2.7}, "perfect crystal": {"r²SCAN": 0.9, "PBEsol": 0.2, "RPBE": 2.5, "spread": 2.3}}}}, "structures": {"of": "Sb in place of Cu, with one Cu vacancy, at the interface, relaxed in r²SCAN", "cell_A": [[7.5849, 4.3791, 0.0], [-7.5849, 4.3791, 0.0], [0.0, 0.0, 22.9093]], "interface_at_z_A": 11.45, "symbols": "Ti Ti Ti N N N Ti Ti Ti N N N Ti Ti Ti N N N Cu Cu Cu Cu Cu Cu Cu Cu Cu Cu Cu Cu N N N Ti Ti Ti N N N Ti Ti Ti N N N N N N Ti Ti Ti N N N Ti Ti Ti N N N N N N Ti Ti Ti N N N Ti Ti Ti N N N Cu Cu Cu Cu Cu Cu Cu Cu Cu Cu Cu Cu Cu Cu Cu Cu Cu Cu Cu Cu Cu Cu Cu Cu Cu Cu Cu Cu Cu Cu Cu Cu Cu Cu Cu Cu Cu Cu Cu Cu Cu Cu Cu Cu Cu Cu Cu Cu Cu Cu Cu Cu Cu Cu Cu Cu Cu Cu Cu Cu Cu Cu Cu Cu Cu Cu Cu Cu Cu Cu Sb", "lowest_form_A": [[1.69, 2.92, 18.44], [1.68, 0.01, 18.44], [4.21, 1.46, 18.44], [-0.0, 2.92, 19.38], [5.05, 0.01, 19.52], [2.52, 1.47, 19.52], [-0.84, 7.3, 18.44], [-0.85, 4.39, 18.44], [1.68, 5.84, 18.44], [-2.53, 7.3, 19.38], [2.52, 4.38, 19.52], [-0.0, 5.84, 19.52], [4.22, 7.3, 18.44], [4.21, 4.39, 18.44], [6.73, 5.84, 18.44], [2.52, 7.3, 19.38], [7.58, 4.38, 19.52], [5.05, 5.84, 19.52], [-0.0, 2.92, 21.28], [1.27, 0.71, 21.13], [3.8, 0.76, 21.13], [2.5, 2.93, 21.13], [-2.53, 7.3, 21.28], [-1.26, 5.09, 21.13], [1.27, 5.14, 21.13], [-0.03, 7.31, 21.13], [2.52, 7.3, 21.28], [3.8, 5.09, 21.13], [6.33, 5.14, 21.13], [5.03, 7.31, 21.13], [0.01, 2.92, 12.39], [5.06, -0.0, 12.28], [2.52, 1.43, 12.3], [3.37, -0.0, 13.39], [0.85, 1.46, 13.35], [3.34, 2.93, 13.24], [1.68, 0.0, 14.68], [4.21, 1.47, 14.66], [1.69, 2.93, 14.65], [2.53, 1.47, 15.89], [-0.01, 2.93, 15.89], [5.06, 0.0, 15.9], [0.84, 1.46, 17.12], [3.36, 2.93, 17.12], [3.37, 0.01, 17.12], [-2.53, 7.3, 12.38], [2.52, 4.41, 12.25], [-0.01, 5.85, 12.27], [0.85, 4.39, 13.32], [-1.68, 5.84, 13.36], [0.83, 7.3, 13.35], [-0.84, 4.38, 14.66], [1.68, 5.84, 14.67], [-0.85, 7.3, 14.66], [-0.01, 5.84, 15.89], [-2.54, 7.3, 15.88], [2.52, 4.38, 15.88], [-1.69, 5.84, 17.12], [0.84, 7.3, 17.12], [0.84, 4.38, 17.12], [2.53, 7.31, 12.41], [7.57, 4.38, 12.27], [5.06, 5.84, 12.27], [5.9, 4.39, 13.35], [3.38, 5.84, 13.34], [5.9, 7.3, 13.35], [4.2, 4.38, 14.66], [6.74, 5.84, 14.67], [4.22, 7.3, 14.67], [5.05, 5.85, 15.9], [2.53, 7.3, 15.9], [7.58, 4.38, 15.9], [3.37, 5.84, 17.12], [5.9, 7.3, 17.12], [5.89, 4.38, 17.12], [1.26, 2.19, 0.31], [2.53, 0.02, 0.31], [5.05, 0.01, 0.26], [3.77, 2.2, 0.31], [2.52, 1.48, 2.37], [1.26, 3.66, 2.35], [-1.27, 3.67, 2.36], [-0.0, 1.47, 2.36], [1.26, 0.75, 4.42], [-0.01, 2.94, 4.41], [2.53, 2.94, 4.41], [3.79, 0.75, 4.42], [2.53, 0.01, 6.48], [1.23, 2.22, 6.44], [3.82, 2.23, 6.44], [5.06, 0.02, 6.47], [1.23, 3.74, 8.52], [-0.08, 1.45, 8.56], [-1.27, 3.66, 8.56], [3.8, 0.71, 10.8], [1.22, 0.73, 10.78], [0.0, 2.91, 10.5], [-1.26, 6.57, 0.31], [-0.0, 4.4, 0.31], [2.52, 4.39, 0.27], [1.25, 6.58, 0.31], [-0.0, 5.86, 2.37], [-1.26, 8.05, 2.36], [-3.8, 8.05, 2.35], [-2.54, 5.85, 2.36], [-1.27, 5.14, 4.42], [-2.52, 7.32, 4.41], [0.0, 7.32, 4.42], [1.26, 5.13, 4.42], [-0.02, 4.41, 6.47], [-1.26, 6.59, 6.49], [1.26, 6.58, 6.49], [2.53, 4.41, 6.46], [-1.26, 8.03, 8.56], [0.0, 5.85, 8.61], [-2.47, 5.83, 8.55], [-3.76, 8.13, 8.52], [0.01, 7.26, 10.67], [1.28, 5.03, 10.66], [-1.26, 5.11, 10.66], [-2.56, 7.29, 10.5], [3.79, 6.57, 0.31], [5.06, 4.4, 0.31], [7.58, 4.39, 0.27], [6.3, 6.58, 0.31], [5.05, 5.86, 2.37], [3.79, 8.04, 2.36], [1.26, 8.05, 2.36], [2.52, 5.85, 2.36], [3.8, 5.13, 4.42], [2.53, 7.32, 4.43], [5.05, 7.32, 4.42], [6.33, 5.13, 4.42], [5.07, 4.41, 6.47], [3.79, 6.58, 6.49], [6.3, 6.59, 6.49], [7.58, 4.4, 6.47], [3.84, 8.0, 8.57], [5.04, 5.85, 8.62], [2.52, 5.85, 8.56], [1.22, 8.01, 8.56], [5.07, 7.27, 10.67], [6.28, 5.07, 10.66], [3.74, 5.05, 10.68], [2.53, 7.26, 10.52], [2.52, 1.55, 8.73]], "top_of_the_easiest_route_A": [[1.69, 2.92, 18.44], [1.68, 0.01, 18.44], [4.21, 1.46, 18.44], [-0.0, 2.92, 19.38], [5.05, 0.01, 19.52], [2.52, 1.47, 19.52], [-0.84, 7.3, 18.44], [-0.85, 4.39, 18.44], [1.68, 5.84, 18.44], [-2.53, 7.3, 19.38], [2.52, 4.38, 19.52], [-0.0, 5.84, 19.52], [4.22, 7.3, 18.44], [4.21, 4.39, 18.44], [6.73, 5.84, 18.44], [2.52, 7.3, 19.38], [7.58, 4.38, 19.52], [5.05, 5.84, 19.52], [-0.0, 2.92, 21.28], [1.27, 0.71, 21.13], [3.8, 0.76, 21.13], [2.5, 2.93, 21.13], [-2.53, 7.3, 21.28], [-1.26, 5.09, 21.13], [1.27, 5.14, 21.13], [-0.03, 7.31, 21.13], [2.52, 7.3, 21.28], [3.8, 5.09, 21.13], [6.33, 5.14, 21.13], [5.03, 7.31, 21.13], [-0.0, 2.94, 12.38], [5.04, 0.05, 12.26], [2.51, 1.51, 12.32], [3.37, 0.03, 13.33], [0.83, 1.47, 13.36], [3.37, 2.93, 13.48], [1.68, 0.02, 14.66], [4.21, 1.47, 14.68], [1.66, 2.93, 14.69], [2.51, 1.47, 15.91], [-0.02, 2.93, 15.9], [5.05, 0.02, 15.88], [0.83, 1.47, 17.12], [3.36, 2.93, 17.12], [3.36, 0.01, 17.12], [-2.56, 7.32, 12.4], [2.5, 4.37, 12.32], [-0.0, 5.86, 12.28], [0.82, 4.4, 13.4], [-1.69, 5.87, 13.34], [0.83, 7.32, 13.35], [-0.86, 4.39, 14.66], [1.68, 5.85, 14.66], [-0.85, 7.32, 14.67], [-0.01, 5.85, 15.9], [-2.53, 7.31, 15.91], [2.51, 4.4, 15.91], [-1.69, 5.84, 17.12], [0.83, 7.31, 17.12], [0.83, 4.39, 17.12], [2.52, 7.32, 12.38], [7.58, 4.39, 12.26], [5.06, 5.84, 12.29], [5.89, 4.4, 13.32], [3.37, 5.85, 13.31], [5.88, 7.33, 13.28], [4.21, 4.4, 14.68], [6.72, 5.86, 14.66], [4.21, 7.31, 14.65], [5.04, 5.85, 15.88], [2.51, 7.31, 15.88], [7.58, 4.39, 15.89], [3.37, 5.85, 17.12], [5.89, 7.31, 17.12], [5.89, 4.39, 17.12], [1.28, 2.17, 0.3], [2.54, 0.01, 0.31], [5.06, -0.01, 0.26], [3.79, 2.18, 0.3], [2.55, 1.44, 2.36], [1.29, 3.64, 2.34], [-1.25, 3.64, 2.35], [0.03, 1.44, 2.34], [1.31, 0.71, 4.4], [0.05, 2.9, 4.39], [2.57, 2.9, 4.39], [3.83, 0.7, 4.4], [2.58, -0.06, 6.44], [1.34, 2.15, 6.46], [3.85, 2.14, 6.44], [5.08, -0.05, 6.47], [1.26, 3.66, 8.45], [2.62, 1.33, 8.49], [0.08, 1.43, 8.51], [-1.25, 3.62, 8.54], [3.95, 0.45, 10.59], [1.35, 0.78, 10.63], [-0.01, 2.92, 10.48], [-1.25, 6.55, 0.3], [0.02, 4.38, 0.31], [2.54, 4.38, 0.26], [1.26, 6.56, 0.31], [0.02, 5.82, 2.37], [-1.23, 8.01, 2.34], [-3.77, 8.02, 2.34], [-2.51, 5.81, 2.34], [-1.24, 5.08, 4.41], [-2.49, 7.26, 4.38], [0.04, 7.27, 4.41], [1.3, 5.08, 4.42], [0.02, 4.36, 6.45], [-1.22, 6.53, 6.47], [1.3, 6.52, 6.5], [2.58, 4.35, 6.45], [-1.16, 7.99, 8.5], [0.04, 5.8, 8.61], [-2.47, 5.76, 8.53], [-3.64, 8.02, 8.39], [0.0, 7.3, 10.65], [1.23, 5.17, 10.69], [-1.25, 5.07, 10.68], [-2.43, 7.3, 10.48], [3.8, 6.55, 0.3], [5.07, 4.39, 0.3], [7.59, 4.37, 0.26], [6.32, 6.56, 0.31], [5.08, 5.82, 2.36], [3.82, 8.01, 2.35], [1.28, 8.02, 2.36], [2.55, 5.82, 2.35], [3.83, 5.08, 4.39], [2.56, 7.26, 4.41], [5.09, 7.27, 4.41], [6.38, 5.09, 4.38], [5.14, 4.34, 6.38], [3.84, 6.51, 6.46], [6.4, 6.55, 6.42], [7.65, 4.35, 6.44], [3.86, 7.89, 8.55], [2.62, 5.77, 8.6], [1.3, 8.0, 8.51], [4.35, 6.12, 10.54], [6.46, 5.07, 10.6], [5.21, 5.77, 8.41], [2.4, 7.35, 10.49], [2.68, 3.06, 10.54]]}, "run_times": ["search for forms and paths on the learned potential PET-MAD, 16 runs (107 to 147 atoms): 2 to 4,158 s each on 8 vCPUs (AMD EPYC, Intel Xeon).", "search for forms and paths on the learned potential PET-MAD, 2 runs (146 to 148 atoms): 1,052 to 8,184 s each on 16 vCPUs (AMD EPYC, Intel Xeon).", "force constants on the learned potential PET-MAD, from which DFT's optimiser starts, 9 runs (146 to 147 atoms): 63 to 331 s each on 8 vCPUs (AMD EPYC, Intel Xeon).", "r²SCAN relaxations of forms, paths and saddles in the DFT code, 13 runs (146 to 147 atoms): 16 to 124 s each on one H100.", "r²SCAN single point, with a search for lower electronic states, in the DFT code, 20 runs (107 to 147 atoms): 36 to 62 s each on one H100.", "PBEsol stresses of the perfect crystal, for its lattice, in the DFT code (1 atoms): 4 s on 16 vCPUs (AMD EPYC).", "PBEsol single point, with a search for lower electronic states, in the DFT code, 10 runs (107 to 147 atoms): 22 to 33 s each on one H100.", "RPBE stresses of the perfect crystal, for its lattice, in the DFT code (1 atoms): 5 s on 16 vCPUs (AMD EPYC).", "RPBE single point, with a search for lower electronic states, in the DFT code, 10 runs (107 to 147 atoms): 24 to 43 s each on one H100.", "r²SCAN relaxations of forms, paths and saddles in the DFT code, 5 runs (107 to 108 atoms): 266 to 472 s each on 8 vCPUs (AMD EPYC 9755)."]}